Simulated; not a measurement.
{"series": "interstitial H in a stack of In₀.₅Ga₀.₅As on InP(001), by its depth at interface 1, the (001) interface of In₀.₅Ga₀.₅As under InP", "what_changes": "its depth, and with it the local bonds and strain, and the potential of any built-in field, which in a glass is an accident of this small cell", "about": "These values are gathered from the members' own records, and the series may have further members that aren't given here. A pair of members is compared in the methods that have both. The methods disagree on it if two put it in opposite orders, each by more than any stated margin, and it's otherwise too close to tell if one is within that margin. Signs are counted likewise. A percentage is null where the mean size is within the margin. Agreement between methods doesn't show that they're right.", "quantities": [{"quantity": "the formation energy of charge −1, in eV, with atoms exchanged with their elements and the Fermi level at the valence edge of In₀.₅Ga₀.₅As", "methods_and_checks": ["Plane-wave PAW DFT, with waves that fade out about a cutoff of 510 eV and end at 561, the one k-point (¼, ¼, ¼) and 0.01 eV of Gaussian smearing. The meta-GGA r²SCAN and the screened hybrid HSE06 each relaxed all the atoms, at a fixed lattice. Each cell is a periodic stack of 200 to 350 atoms or so, and a charge's images are corrected for in a model of layered dielectrics. Each charge has the lowest form that a search found near that site with the charge kept at the defect. Where a level lies outside the stack's gap, one of its charges is only metastable, and may lie several eV over a form that gives its carrier to the bands. A layer's band edges are calculated apart, in the same functional on a k-mesh, and lined up by the potential at its inner atoms. They are the bulk material's, and lack a thin layer's confinement, though a monolayer's are those of the lone sheet. A crystal's have r²SCAN's shift from spin–orbit coupling, which nothing else has, and a glass's lie in the tails of its bands. Against 10 measured levels of dangling bonds at Si and SiC under SiO₂, HSE06 was 0.58 eV off on average (28% of the gap). That failed our check, as it did no better between like cases than predicting no change. On Si its +1/0 levels were on average 0.31 eV too low (28%), and its 0/−1 levels 0.13 eV too high (12%). On SiC those of a C adatom over a second-layer C, which may not be the measured centre, were 2.01 eV too high (62%). Against 46 measured levels of main-group defects in bulk crystals, placed in the middle of such stacks' channels, HSE06 gave a value for 43, and was 0.13 eV off on average (7% of the gap). That missed our marks, but beat predicting no change between like cases. Against 24 measured levels of transition metals placed likewise, HSE06 was 0.18 eV off on average (13% of the gap). That passed our check. Against 7 measured valence offsets of heterojunctions, HSE06 was 0.12 eV off on average (23% of their size). That missed our marks, but beat predicting no change between like cases. HSE06's isotropic hyperfine couplings were a median of 22% from 9 measured ones. That missed our marks, but beat predicting no change between like cases."], "members": [{"member": "9.5 Å into the In₀.₅Ga₀.₅As from interface 1, the (001) interface of In₀.₅Ga₀.₅As under InP (started beside As56)", "HSE06": 2.12, "HISS": 2.35, "r²SCAN": 1.85}, {"member": "3.6 Å into the In₀.₅Ga₀.₅As from interface 1, the (001) interface of In₀.₅Ga₀.₅As under InP (started beside As88)", "HSE06": 2.1, "HISS": 2.34, "r²SCAN": 1.83}, {"member": "0.8 Å into the In₀.₅Ga₀.₅As from interface 1, the (001) interface of In₀.₅Ga₀.₅As under InP (started beside As100)", "HSE06": 2.18, "HISS": 2.4, "r²SCAN": 1.91}, {"member": "2.1 Å into the InP from interface 1, the (001) interface of In₀.₅Ga₀.₅As under InP (started beside P114)", "HSE06": 2.16, "HISS": 2.4, "r²SCAN": 1.88}, {"member": "5.3 Å into the InP from interface 1, the (001) interface of In₀.₅Ga₀.₅As under InP (started beside P130)", "HSE06": 2.25, "HISS": 2.49, "r²SCAN": 1.97}, {"member": "8.1 Å into the InP from interface 2, the (001) interface of InP under In₀.₅Ga₀.₅As (started beside P146)", "HSE06": 2.25, "HISS": 2.49, "r²SCAN": 1.97}], "agreement": {"margin": 0.05, "all methods": {"on_each_member's_sign": {"agree": 6, "disagree": 0}, "on_each_pair's_order": {"agree": 9, "disagree": 0, "too_close_to_tell": 6}}, "HISS against HSE06": {"on_each_member's_sign": {"agree": 6, "disagree": 0}, "on_each_pair's_order": {"agree": 10, "disagree": 0, "too_close_to_tell": 5}, "mean_difference": 0.235, "mean_absolute_difference_as_percent_of_the_mean_size": 10.8, "mean_absolute_difference_in_changes_between_members_as_percent_of_their_mean_size": 11.2}, "r²SCAN against HSE06": {"on_each_member's_sign": {"agree": 6, "disagree": 0}, "on_each_pair's_order": {"agree": 10, "disagree": 0, "too_close_to_tell": 5}, "mean_difference": -0.275, "mean_absolute_difference_as_percent_of_the_mean_size": 12.6, "mean_absolute_difference_in_changes_between_members_as_percent_of_their_mean_size": 7.8}}}, {"quantity": "the level +1/−1, in eV over the valence edge of In₀.₅Ga₀.₅As", "methods_and_checks": ["Plane-wave PAW DFT, with waves that fade out about a cutoff of 510 eV and end at 561, the one k-point (¼, ¼, ¼) and 0.01 eV of Gaussian smearing. The meta-GGA r²SCAN and the screened hybrid HSE06 each relaxed all the atoms, at a fixed lattice. Each cell is a periodic stack of 200 to 350 atoms or so, and a charge's images are corrected for in a model of layered dielectrics. Each charge has the lowest form that a search found near that site with the charge kept at the defect. Where a level lies outside the stack's gap, one of its charges is only metastable, and may lie several eV over a form that gives its carrier to the bands. A layer's band edges are calculated apart, in the same functional on a k-mesh, and lined up by the potential at its inner atoms. They are the bulk material's, and lack a thin layer's confinement, though a monolayer's are those of the lone sheet. A crystal's have r²SCAN's shift from spin–orbit coupling, which nothing else has, and a glass's lie in the tails of its bands. Against 10 measured levels of dangling bonds at Si and SiC under SiO₂, HSE06 was 0.58 eV off on average (28% of the gap). That failed our check, as it did no better between like cases than predicting no change. On Si its +1/0 levels were on average 0.31 eV too low (28%), and its 0/−1 levels 0.13 eV too high (12%). On SiC those of a C adatom over a second-layer C, which may not be the measured centre, were 2.01 eV too high (62%). Against 46 measured levels of main-group defects in bulk crystals, placed in the middle of such stacks' channels, HSE06 gave a value for 43, and was 0.13 eV off on average (7% of the gap). That missed our marks, but beat predicting no change between like cases. Against 24 measured levels of transition metals placed likewise, HSE06 was 0.18 eV off on average (13% of the gap). That passed our check. Against 7 measured valence offsets of heterojunctions, HSE06 was 0.12 eV off on average (23% of their size). That missed our marks, but beat predicting no change between like cases. HSE06's isotropic hyperfine couplings were a median of 22% from 9 measured ones. That missed our marks, but beat predicting no change between like cases."], "members": [{"member": "in charge +1, 9.0 Å into the In₀.₅Ga₀.₅As from interface 1, the (001) interface of In₀.₅Ga₀.₅As under InP; in charge −1, 9.5 Å into the In₀.₅Ga₀.₅As from interface 1, the (001) interface of In₀.₅Ga₀.₅As under InP (started beside As56)", "HSE06": 0.76, "HISS": 0.96, "TASK": 0.68, "r²SCAN": 0.53}, {"member": "in charge +1, 3.1 Å into the In₀.₅Ga₀.₅As from interface 1, the (001) interface of In₀.₅Ga₀.₅As under InP; in charge −1, 3.6 Å into the In₀.₅Ga₀.₅As from interface 1, the (001) interface of In₀.₅Ga₀.₅As under InP (started beside As88)", "HSE06": 0.75, "HISS": 0.95, "TASK": 0.67, "r²SCAN": 0.52}, {"member": "in charge +1, 3.1 Å into the In₀.₅Ga₀.₅As from interface 1, the (001) interface of In₀.₅Ga₀.₅As under InP; in charge −1, 0.8 Å into the In₀.₅Ga₀.₅As from interface 1, the (001) interface of In₀.₅Ga₀.₅As under InP (started beside As100)", "HSE06": 0.79, "HISS": 0.98, "TASK": 0.7, "r²SCAN": 0.56}, {"member": "in charge +1, 2.8 Å into the InP from interface 1, the (001) interface of In₀.₅Ga₀.₅As under InP; in charge −1, 2.1 Å into the InP from interface 1, the (001) interface of In₀.₅Ga₀.₅As under InP (started beside P114)", "HSE06": 0.8, "HISS": 1.01, "TASK": 0.71, "r²SCAN": 0.56}, {"member": "in charge +1, 5.8 Å into the InP from interface 1, the (001) interface of In₀.₅Ga₀.₅As under InP; in charge −1, 5.3 Å into the InP from interface 1, the (001) interface of In₀.₅Ga₀.₅As under InP (started beside P130)", "HSE06": 0.84, "HISS": 1.04, "TASK": 0.75, "r²SCAN": 0.59}, {"member": "in charge +1, 7.6 Å into the InP from interface 2, the (001) interface of InP under In₀.₅Ga₀.₅As; in charge −1, 8.1 Å into the InP from interface 2, the (001) interface of InP under In₀.₅Ga₀.₅As (started beside P146)", "HSE06": 0.84, "HISS": 1.04, "TASK": 0.75, "r²SCAN": 0.59}], "agreement": {"margin": 0.05, "HISS against HSE06": {"on_each_member's_sign": {"agree": 6, "disagree": 0}, "on_each_pair's_order": {"agree": 4, "disagree": 0, "too_close_to_tell": 11}, "mean_difference": 0.2, "mean_absolute_difference_as_percent_of_the_mean_size": 25.1, "mean_absolute_difference_in_changes_between_members_as_percent_of_their_mean_size": null}, "TASK against HSE06": {"on_each_member's_sign": {"agree": 6, "disagree": 0}, "on_each_pair's_order": {"agree": 4, "disagree": 0, "too_close_to_tell": 11}, "mean_difference": -0.0867, "mean_absolute_difference_as_percent_of_the_mean_size": 10.9, "mean_absolute_difference_in_changes_between_members_as_percent_of_their_mean_size": null}, "r²SCAN against HSE06": {"on_each_member's_sign": {"agree": 6, "disagree": 0}, "on_each_pair's_order": {"agree": 4, "disagree": 0, "too_close_to_tell": 11}, "mean_difference": -0.238, "mean_absolute_difference_as_percent_of_the_mean_size": 29.9, "mean_absolute_difference_in_changes_between_members_as_percent_of_their_mean_size": null}}}, {"quantity": "the level 0/−1, in eV over the valence edge of In₀.₅Ga₀.₅As", "methods_and_checks": ["Plane-wave PAW DFT, with waves that fade out about a cutoff of 510 eV and end at 561, the one k-point (¼, ¼, ¼) and 0.01 eV of Gaussian smearing. The meta-GGA r²SCAN and the screened hybrid HSE06 each relaxed all the atoms, at a fixed lattice. Each cell is a periodic stack of 200 to 350 atoms or so, and a charge's images are corrected for in a model of layered dielectrics. Each charge has the lowest form that a search found near that site with the charge kept at the defect. Where a level lies outside the stack's gap, one of its charges is only metastable, and may lie several eV over a form that gives its carrier to the bands. A layer's band edges are calculated apart, in the same functional on a k-mesh, and lined up by the potential at its inner atoms. They are the bulk material's, and lack a thin layer's confinement, though a monolayer's are those of the lone sheet. A crystal's have r²SCAN's shift from spin–orbit coupling, which nothing else has, and a glass's lie in the tails of its bands. Against 10 measured levels of dangling bonds at Si and SiC under SiO₂, HSE06 was 0.58 eV off on average (28% of the gap). That failed our check, as it did no better between like cases than predicting no change. On Si its +1/0 levels were on average 0.31 eV too low (28%), and its 0/−1 levels 0.13 eV too high (12%). On SiC those of a C adatom over a second-layer C, which may not be the measured centre, were 2.01 eV too high (62%). Against 46 measured levels of main-group defects in bulk crystals, placed in the middle of such stacks' channels, HSE06 gave a value for 43, and was 0.13 eV off on average (7% of the gap). That missed our marks, but beat predicting no change between like cases. Against 24 measured levels of transition metals placed likewise, HSE06 was 0.18 eV off on average (13% of the gap). That passed our check. Against 7 measured valence offsets of heterojunctions, HSE06 was 0.12 eV off on average (23% of their size). That missed our marks, but beat predicting no change between like cases. HSE06's isotropic hyperfine couplings were a median of 22% from 9 measured ones. That missed our marks, but beat predicting no change between like cases."], "members": [{"member": "in charge 0, 8.9 Å into the In₀.₅Ga₀.₅As from interface 1, the (001) interface of In₀.₅Ga₀.₅As under InP; in charge −1, 9.5 Å into the In₀.₅Ga₀.₅As from interface 1, the (001) interface of In₀.₅Ga₀.₅As under InP (started beside As56)", "note": "In HSE06 these two charges are never the lowest together.", "HSE06": 0.42, "HISS": 0.64, "TASK": 0.31, "r²SCAN": 0.24}, {"member": "in charge 0, 3.1 Å into the In₀.₅Ga₀.₅As from interface 1, the (001) interface of In₀.₅Ga₀.₅As under InP; in charge −1, 3.6 Å into the In₀.₅Ga₀.₅As from interface 1, the (001) interface of In₀.₅Ga₀.₅As under InP (started beside As88)", "note": "In HSE06 these two charges are never the lowest together.", "HSE06": 0.39, "HISS": 0.62, "TASK": 0.27, "r²SCAN": 0.21}, {"member": "in charge 0, 3.1 Å into the In₀.₅Ga₀.₅As from interface 1, the (001) interface of In₀.₅Ga₀.₅As under InP; in charge −1, 0.8 Å into the In₀.₅Ga₀.₅As from interface 1, the (001) interface of In₀.₅Ga₀.₅As under InP (started beside As100)", "note": "In HSE06 these two charges are never the lowest together.", "HSE06": 0.47, "HISS": 0.67, "TASK": 0.32, "r²SCAN": 0.29}, {"member": "in charge 0, 1.1 Å into the InP from interface 1, the (001) interface of In₀.₅Ga₀.₅As under InP; in charge −1, 2.1 Å into the InP from interface 1, the (001) interface of In₀.₅Ga₀.₅As under InP (started beside P114)", "note": "In HSE06 these two charges are never the lowest together.", "HSE06": 0.51, "HISS": 0.68, "TASK": 0.37, "r²SCAN": 0.28}, {"member": "in charge 0, 3.4 Å into the InP from interface 1, the (001) interface of In₀.₅Ga₀.₅As under InP; in charge −1, 5.3 Å into the InP from interface 1, the (001) interface of In₀.₅Ga₀.₅As under InP (started beside P130)", "note": "In HSE06 these two charges are never the lowest together.", "HSE06": 0.54, "HISS": 0.7, "TASK": 0.39, "r²SCAN": 0.32}, {"member": "in charge 0, 7.0 Å into the InP from interface 1, the (001) interface of In₀.₅Ga₀.₅As under InP; in charge −1, 8.1 Å into the InP from interface 2, the (001) interface of InP under In₀.₅Ga₀.₅As (started beside P146)", "note": "In HSE06 these two charges are never the lowest together.", "HSE06": 0.52, "HISS": 0.69, "TASK": 0.38, "r²SCAN": 0.3}], "agreement": {"margin": 0.05, "HISS against HSE06": {"on_each_member's_sign": {"agree": 6, "disagree": 0}, "on_each_pair's_order": {"agree": 4, "disagree": 0, "too_close_to_tell": 11}, "mean_difference": 0.192, "mean_absolute_difference_as_percent_of_the_mean_size": 40.4, "mean_absolute_difference_in_changes_between_members_as_percent_of_their_mean_size": 48.6}, "TASK against HSE06": {"on_each_member's_sign": {"agree": 6, "disagree": 0}, "on_each_pair's_order": {"agree": 7, "disagree": 0, "too_close_to_tell": 8}, "mean_difference": -0.135, "mean_absolute_difference_as_percent_of_the_mean_size": 28.4, "mean_absolute_difference_in_changes_between_members_as_percent_of_their_mean_size": 26.6}, "r²SCAN against HSE06": {"on_each_member's_sign": {"agree": 6, "disagree": 0}, "on_each_pair's_order": {"agree": 6, "disagree": 0, "too_close_to_tell": 9}, "mean_difference": -0.202, "mean_absolute_difference_as_percent_of_the_mean_size": 42.5, "mean_absolute_difference_in_changes_between_members_as_percent_of_their_mean_size": 37.6}}}, {"quantity": "the formation energy of charge +1, in eV, with atoms exchanged with their elements and the Fermi level at the valence edge of In₀.₅Ga₀.₅As", "methods_and_checks": ["Plane-wave PAW DFT, with waves that fade out about a cutoff of 510 eV and end at 561, the one k-point (¼, ¼, ¼) and 0.01 eV of Gaussian smearing. The meta-GGA r²SCAN and the screened hybrid HSE06 each relaxed all the atoms, at a fixed lattice. Each cell is a periodic stack of 200 to 350 atoms or so, and a charge's images are corrected for in a model of layered dielectrics. Each charge has the lowest form that a search found near that site with the charge kept at the defect. Where a level lies outside the stack's gap, one of its charges is only metastable, and may lie several eV over a form that gives its carrier to the bands. A layer's band edges are calculated apart, in the same functional on a k-mesh, and lined up by the potential at its inner atoms. They are the bulk material's, and lack a thin layer's confinement, though a monolayer's are those of the lone sheet. A crystal's have r²SCAN's shift from spin–orbit coupling, which nothing else has, and a glass's lie in the tails of its bands. Against 10 measured levels of dangling bonds at Si and SiC under SiO₂, HSE06 was 0.58 eV off on average (28% of the gap). That failed our check, as it did no better between like cases than predicting no change. On Si its +1/0 levels were on average 0.31 eV too low (28%), and its 0/−1 levels 0.13 eV too high (12%). On SiC those of a C adatom over a second-layer C, which may not be the measured centre, were 2.01 eV too high (62%). Against 46 measured levels of main-group defects in bulk crystals, placed in the middle of such stacks' channels, HSE06 gave a value for 43, and was 0.13 eV off on average (7% of the gap). That missed our marks, but beat predicting no change between like cases. Against 24 measured levels of transition metals placed likewise, HSE06 was 0.18 eV off on average (13% of the gap). That passed our check. Against 7 measured valence offsets of heterojunctions, HSE06 was 0.12 eV off on average (23% of their size). That missed our marks, but beat predicting no change between like cases. HSE06's isotropic hyperfine couplings were a median of 22% from 9 measured ones. That missed our marks, but beat predicting no change between like cases."], "members": [{"member": "9.0 Å into the In₀.₅Ga₀.₅As from interface 1, the (001) interface of In₀.₅Ga₀.₅As under InP (started beside As56)", "HSE06": 0.61, "HISS": 0.44, "r²SCAN": 0.8}, {"member": "3.1 Å into the In₀.₅Ga₀.₅As from interface 1, the (001) interface of In₀.₅Ga₀.₅As under InP (started beside As88)", "HSE06": 0.61, "HISS": 0.44, "r²SCAN": 0.8}, {"member": "3.1 Å into the In₀.₅Ga₀.₅As from interface 1, the (001) interface of In₀.₅Ga₀.₅As under InP (started beside As100)", "HSE06": 0.61, "HISS": 0.44, "r²SCAN": 0.8}, {"member": "2.8 Å into the InP from interface 1, the (001) interface of In₀.₅Ga₀.₅As under InP (started beside P114)", "HSE06": 0.55, "HISS": 0.39, "r²SCAN": 0.76}, {"member": "5.8 Å into the InP from interface 1, the (001) interface of In₀.₅Ga₀.₅As under InP (started beside P130)", "HSE06": 0.58, "HISS": 0.42, "r²SCAN": 0.79}, {"member": "7.6 Å into the InP from interface 2, the (001) interface of InP under In₀.₅Ga₀.₅As (started beside P146)", "HSE06": 0.58, "HISS": 0.42, "r²SCAN": 0.79}], "agreement": {"margin": 0.05, "all methods": {"on_each_member's_sign": {"agree": 6, "disagree": 0}, "on_each_pair's_order": {"agree": 0, "disagree": 0, "too_close_to_tell": 15}}, "HISS against HSE06": {"on_each_member's_sign": {"agree": 6, "disagree": 0}, "on_each_pair's_order": {"agree": 0, "disagree": 0, "too_close_to_tell": 15}, "mean_difference": -0.165, "mean_absolute_difference_as_percent_of_the_mean_size": 28.0, "mean_absolute_difference_in_changes_between_members_as_percent_of_their_mean_size": null}, "r²SCAN against HSE06": {"on_each_member's_sign": {"agree": 6, "disagree": 0}, "on_each_pair's_order": {"agree": 0, "disagree": 0, "too_close_to_tell": 15}, "mean_difference": 0.2, "mean_absolute_difference_as_percent_of_the_mean_size": 33.9, "mean_absolute_difference_in_changes_between_members_as_percent_of_their_mean_size": null}}}, {"quantity": "the level +1/0, in eV over the valence edge of In₀.₅Ga₀.₅As", "methods_and_checks": ["Plane-wave PAW DFT, with waves that fade out about a cutoff of 510 eV and end at 561, the one k-point (¼, ¼, ¼) and 0.01 eV of Gaussian smearing. The meta-GGA r²SCAN and the screened hybrid HSE06 each relaxed all the atoms, at a fixed lattice. Each cell is a periodic stack of 200 to 350 atoms or so, and a charge's images are corrected for in a model of layered dielectrics. Each charge has the lowest form that a search found near that site with the charge kept at the defect. Where a level lies outside the stack's gap, one of its charges is only metastable, and may lie several eV over a form that gives its carrier to the bands. A layer's band edges are calculated apart, in the same functional on a k-mesh, and lined up by the potential at its inner atoms. They are the bulk material's, and lack a thin layer's confinement, though a monolayer's are those of the lone sheet. A crystal's have r²SCAN's shift from spin–orbit coupling, which nothing else has, and a glass's lie in the tails of its bands. Against 10 measured levels of dangling bonds at Si and SiC under SiO₂, HSE06 was 0.58 eV off on average (28% of the gap). That failed our check, as it did no better between like cases than predicting no change. On Si its +1/0 levels were on average 0.31 eV too low (28%), and its 0/−1 levels 0.13 eV too high (12%). On SiC those of a C adatom over a second-layer C, which may not be the measured centre, were 2.01 eV too high (62%). Against 46 measured levels of main-group defects in bulk crystals, placed in the middle of such stacks' channels, HSE06 gave a value for 43, and was 0.13 eV off on average (7% of the gap). That missed our marks, but beat predicting no change between like cases. Against 24 measured levels of transition metals placed likewise, HSE06 was 0.18 eV off on average (13% of the gap). That passed our check. Against 7 measured valence offsets of heterojunctions, HSE06 was 0.12 eV off on average (23% of their size). That missed our marks, but beat predicting no change between like cases. HSE06's isotropic hyperfine couplings were a median of 22% from 9 measured ones. That missed our marks, but beat predicting no change between like cases."], "members": [{"member": "in charge +1, 9.0 Å into the In₀.₅Ga₀.₅As from interface 1, the (001) interface of In₀.₅Ga₀.₅As under InP; in charge 0, 8.9 Å into the In₀.₅Ga₀.₅As from interface 1, the (001) interface of In₀.₅Ga₀.₅As under InP (started beside As56)", "note": "In HSE06 these two charges are never the lowest together.", "HSE06": 1.09, "HISS": 1.27, "TASK": 1.06, "r²SCAN": 0.81}, {"member": "in charge +1, 3.1 Å into the In₀.₅Ga₀.₅As from interface 1, the (001) interface of In₀.₅Ga₀.₅As under InP; in charge 0, 3.1 Å into the In₀.₅Ga₀.₅As from interface 1, the (001) interface of In₀.₅Ga₀.₅As under InP (started beside As88)", "note": "In HSE06 these two charges are never the lowest together.", "HSE06": 1.1, "HISS": 1.29, "TASK": 1.08, "r²SCAN": 0.82}, {"member": "in charge +1, 3.1 Å into the In₀.₅Ga₀.₅As from interface 1, the (001) interface of In₀.₅Ga₀.₅As under InP; in charge 0, 3.1 Å into the In₀.₅Ga₀.₅As from interface 1, the (001) interface of In₀.₅Ga₀.₅As under InP (started beside As100)", "note": "In HSE06 these two charges are never the lowest together.", "HSE06": 1.1, "HISS": 1.29, "TASK": 1.08, "r²SCAN": 0.82}, {"member": "in charge +1, 2.8 Å into the InP from interface 1, the (001) interface of In₀.₅Ga₀.₅As under InP; in charge 0, 1.1 Å into the InP from interface 1, the (001) interface of In₀.₅Ga₀.₅As under InP (started beside P114)", "note": "In HSE06 these two charges are never the lowest together.", "HSE06": 1.1, "HISS": 1.33, "TASK": 1.05, "r²SCAN": 0.84}, {"member": "in charge +1, 5.8 Å into the InP from interface 1, the (001) interface of In₀.₅Ga₀.₅As under InP; in charge 0, 3.4 Å into the InP from interface 1, the (001) interface of In₀.₅Ga₀.₅As under InP (started beside P130)", "note": "In HSE06 these two charges are never the lowest together.", "HSE06": 1.14, "HISS": 1.38, "TASK": 1.11, "r²SCAN": 0.87}, {"member": "in charge +1, 7.6 Å into the InP from interface 2, the (001) interface of InP under In₀.₅Ga₀.₅As; in charge 0, 7.0 Å into the InP from interface 1, the (001) interface of In₀.₅Ga₀.₅As under InP (started beside P146)", "note": "In HSE06 these two charges are never the lowest together.", "HSE06": 1.15, "HISS": 1.39, "TASK": 1.12, "r²SCAN": 0.88}], "agreement": {"margin": 0.05, "HISS against HSE06": {"on_each_member's_sign": {"agree": 6, "disagree": 0}, "on_each_pair's_order": {"agree": 1, "disagree": 0, "too_close_to_tell": 14}, "mean_difference": 0.212, "mean_absolute_difference_as_percent_of_the_mean_size": 19.0, "mean_absolute_difference_in_changes_between_members_as_percent_of_their_mean_size": null}, "TASK against HSE06": {"on_each_member's_sign": {"agree": 6, "disagree": 0}, "on_each_pair's_order": {"agree": 1, "disagree": 0, "too_close_to_tell": 14}, "mean_difference": -0.03, "mean_absolute_difference_as_percent_of_the_mean_size": 2.7, "mean_absolute_difference_in_changes_between_members_as_percent_of_their_mean_size": null}, "r²SCAN against HSE06": {"on_each_member's_sign": {"agree": 6, "disagree": 0}, "on_each_pair's_order": {"agree": 1, "disagree": 0, "too_close_to_tell": 14}, "mean_difference": -0.273, "mean_absolute_difference_as_percent_of_the_mean_size": 24.6, "mean_absolute_difference_in_changes_between_members_as_percent_of_their_mean_size": null}}}, {"quantity": "the formation energy of charge 0, in eV, with atoms exchanged with their elements", "methods_and_checks": ["Plane-wave PAW DFT, with waves that fade out about a cutoff of 510 eV and end at 561, the one k-point (¼, ¼, ¼) and 0.01 eV of Gaussian smearing. The meta-GGA r²SCAN and the screened hybrid HSE06 each relaxed all the atoms, at a fixed lattice. Each cell is a periodic stack of 200 to 350 atoms or so, and a charge's images are corrected for in a model of layered dielectrics. Each charge has the lowest form that a search found near that site with the charge kept at the defect. Where a level lies outside the stack's gap, one of its charges is only metastable, and may lie several eV over a form that gives its carrier to the bands. A layer's band edges are calculated apart, in the same functional on a k-mesh, and lined up by the potential at its inner atoms. They are the bulk material's, and lack a thin layer's confinement, though a monolayer's are those of the lone sheet. A crystal's have r²SCAN's shift from spin–orbit coupling, which nothing else has, and a glass's lie in the tails of its bands. Against 10 measured levels of dangling bonds at Si and SiC under SiO₂, HSE06 was 0.58 eV off on average (28% of the gap). That failed our check, as it did no better between like cases than predicting no change. On Si its +1/0 levels were on average 0.31 eV too low (28%), and its 0/−1 levels 0.13 eV too high (12%). On SiC those of a C adatom over a second-layer C, which may not be the measured centre, were 2.01 eV too high (62%). Against 46 measured levels of main-group defects in bulk crystals, placed in the middle of such stacks' channels, HSE06 gave a value for 43, and was 0.13 eV off on average (7% of the gap). That missed our marks, but beat predicting no change between like cases. Against 24 measured levels of transition metals placed likewise, HSE06 was 0.18 eV off on average (13% of the gap). That passed our check. Against 7 measured valence offsets of heterojunctions, HSE06 was 0.12 eV off on average (23% of their size). That missed our marks, but beat predicting no change between like cases. HSE06's isotropic hyperfine couplings were a median of 22% from 9 measured ones. That missed our marks, but beat predicting no change between like cases."], "members": [{"member": "8.9 Å into the In₀.₅Ga₀.₅As from interface 1, the (001) interface of In₀.₅Ga₀.₅As under InP (started beside As56)", "HSE06": 1.7, "HISS": 1.71, "r²SCAN": 1.61}, {"member": "3.1 Å into the In₀.₅Ga₀.₅As from interface 1, the (001) interface of In₀.₅Ga₀.₅As under InP (started beside As88)", "HSE06": 1.71, "HISS": 1.73, "r²SCAN": 1.62}, {"member": "3.1 Å into the In₀.₅Ga₀.₅As from interface 1, the (001) interface of In₀.₅Ga₀.₅As under InP (started beside As100)", "HSE06": 1.71, "HISS": 1.73, "r²SCAN": 1.62}, {"member": "1.1 Å into the InP from interface 1, the (001) interface of In₀.₅Ga₀.₅As under InP (started beside P114)", "HSE06": 1.66, "HISS": 1.72, "r²SCAN": 1.6}, {"member": "3.4 Å into the InP from interface 1, the (001) interface of In₀.₅Ga₀.₅As under InP (started beside P130)", "HSE06": 1.72, "HISS": 1.79, "r²SCAN": 1.66}, {"member": "7.0 Å into the InP from interface 1, the (001) interface of In₀.₅Ga₀.₅As under InP (started beside P146)", "HSE06": 1.73, "HISS": 1.8, "r²SCAN": 1.67}], "agreement": {"margin": 0.05, "all methods": {"on_each_member's_sign": {"agree": 6, "disagree": 0}, "on_each_pair's_order": {"agree": 2, "disagree": 0, "too_close_to_tell": 13}}, "HISS against HSE06": {"on_each_member's_sign": {"agree": 6, "disagree": 0}, "on_each_pair's_order": {"agree": 2, "disagree": 0, "too_close_to_tell": 13}, "mean_difference": 0.0417, "mean_absolute_difference_as_percent_of_the_mean_size": 2.4, "mean_absolute_difference_in_changes_between_members_as_percent_of_their_mean_size": null}, "r²SCAN against HSE06": {"on_each_member's_sign": {"agree": 6, "disagree": 0}, "on_each_pair's_order": {"agree": 2, "disagree": 0, "too_close_to_tell": 13}, "mean_difference": -0.075, "mean_absolute_difference_as_percent_of_the_mean_size": 4.4, "mean_absolute_difference_in_changes_between_members_as_percent_of_their_mean_size": null}}}]}